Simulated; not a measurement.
{"film": "Rh", "face": "Rh(211)", "precursor": "Rh(acac)(CO)2", "co_reactants": ["H2O"], "abbreviations": {"Hacac": "acetylacetone (enol), C5H8O2", "acac": "acetylacetonate, C5H7O2"}, "about": "A calculated cycle of thermal atomic layer deposition (ALD), in growth on one face of the film itself, so it says nothing of nucleation on another material. Its values are calculated, and use a measurement only where they say so. The precursor and the process may never have been tried, and volatility wasn't calculated. * marks an adsorbed species, (g) a gas and (s) a solid. Formulas show which atoms are joined, and no multiple bonds.", "caveat": "In rev-vdW-DF2's tests of this slab with Cl, CO and an adatom, a finer k-mesh than the energies' moved an energy of adsorption by up to 0.02 eV (1.3%), a wider cell (where the site was the same) by 0.006 eV (0.4%), and more held layers by 0.03 eV (1.7%), where the percentages are of those energies' mean size. The clean slab has no moment in rev-vdW-DF2, but r²SCAN+rVV10 has a magnetic state that is 2 meV an atom lower, which isn't used.", "series": ["Thermal ALD on Rh(211) with H2O, in which the metal's precursor changes", "Thermal ALD on Rh(211) from Rh(acac)(CO)2, in which the co-reactant changes", "Thermal ALD from Rh(acac)(CO)2 and H2O, in which the film or its face changes"], "conditions": "Rh(acac)(CO)2 at 10 Pa for 2 s, then H2O at 100 Pa for 10 s, each followed by 5 s in vacuum.", "method": {"slab": "The slab was cut from the crystal at rev-vdW-DF2's lattice (a = 3.811 Å), and is 8.4 Å thick, with its lowest 50% of atoms held. It has (111) terraces three atoms wide, between (100) steps.", "dft": "Plane-wave PAW DFT in our DFT code. Each adsorbed fragment and each step was calculated alone on a slab about 11 to 14 Å wide. Learned potentials proposed poses and paths, and rev-vdW-DF2 gave the structures and the adsorbates' harmonic vibrations. r²SCAN+rVV10, optB88-vdW and RPBE are single points on those. optB88-vdW is close kin to rev-vdW-DF2, so their agreement shows little. RPBE has no dispersion, and can leave a molecule unbound on those structures, which acts as a false barrier to its landing, so its kinetics means little for bulky precursors.", "network": "The steps were listed by rule: the loss of each ligand, the scissions of small fragments, chosen transfers of H and of ligands, and the ways to volatile products. A step outside that list may be faster. A metal complex or silane that any of our cycles doses is taken only in the pose in which it lands, even where a step makes it on the face. Some have a form that is lower by 0.2 to about 2 eV, so such a step can be far too slow. A larger ligand breaks down only by the one or two routes that a rough search with the learned potential PET-MAD found easiest, and takes H in one order. That choice matters: for one Ru precursor, adding other cycles' carbon fragments cut the growth 7 to 600 times, and the precursor's own deposition thousands of times.", "rates": "Harmonic transition-state theory, on the adsorbates' own modes less a saddle's lowest, with those under 50 cm⁻¹ raised to that, and ideal gases with their full entropy. There's no tunnelling, and equivalent paths count once. Diffusion and a molecule's landing in its adsorbed state are assumed to have no barrier. An atom joins or leaves a solid, with no barrier, as a bare adatom. On a flat face a lone one usually lies well above the solid, so the last ligand may leave more easily at a real step or island. A metal atom can also do so with one of the face's O, as at a kink, and in a further run with one halogen. Either can give etching, which may or may not be real. Where DFT's layers of a compound film's own elements, or of Al or Zn, gather into islands, atoms also pass straight between those and the solids, which can speed etching as well as growth, though a step's values are a lone adatom's. Other atoms first have to leave theirs.", "simulation": "Our own mean-field rate equations, with 15 sites a nm² and nothing fitted to measurements, ran from the clean face for up to 100 cycles. Residues can go on building up for thousands, so even a growth that isn't marked as still changing may later fall, or stop. By-products never return, one with a metal, Si or B but no C or H leaves no faster than its vapour pressure in that functional allows (where it isn't also a reactant, and the calculated solids and 100 Pa of O2 can make it up; RPBE's is often many powers of ten above the others', and can give false etching), and the face keeps its structure. In a cycle, residues stay on top and block the face, and a solid that their chemical potentials favour is only noted. The precursor was also run by itself, on the steps that all its cycles on this face share, and once more with its metal's carbides, nitrides, oxides and phosphides free to grow and one atomic layer of the film within reach. Any carbon of its own can also become graphite, with no barrier, in a third such run, and in no other. In those three its own O, and its N except on a nitride, are crowded as its other fragments are. No other solid has a surface of its own, so the model can miss the growth of an oxide that ends a real window. The cycles ended sooner only where they repeated exactly, or were very slow to integrate. Any others are marked as still changing if their deposit varied by over 5% plus 0.005 atoms a nm² in the last 30, unless they swing. A swing's mean can depend on the time steps. Bare foreign adatoms that are under 1e-20 a site name no solid, unless the face also holds islands of them, or bare carbon chains.", "crowding": "A fragment's binding weakens as in DFT's layers of it, or of one with the same two or more atoms other than H, and steeply beyond the densest, which a small cell can make too sharp for a large ligand. Any other, and NH3, is raised by the layer's spreading pressure times its van der Waals footprint, and if it's volatile by at most its binding. Any attraction in DFT's layers is left out, unless single atoms gather into islands. A gas with a calculated vapour pressure counts as volatile above 1e-4 Pa, a sharp switch that can itself start or stop the growth. Only this cycle's own layers lend their curves, so another cycle on this face may crowd the same fragment differently. A molecule that may lie on top of the layer takes almost no room, so one that evaporates slowly can pile up past a layer. A metal complex's saddle is raised as its reactants are, and any other by the mean of its two sides. There are no hydrogen bonds between unlike species, so NH3 and H2O are hindered too much. In 5678 of our rev-vdW-DF2 calculations of a fragment or a saddle in a layer of another, made after this rule was chosen, the mean rise was 0.52 eV, and 0.80 eV by this rule, whose mean error was 0.50 eV (77% of the rises' mean size). 40% of those layers were of O, CO, Cl or F, and 75% on pure metals. A full layer can jam, since a step's products need their whole size in it, which can give a false lack of growth. Growth can be very sensitive to those sizes: making one residue 7% smaller cut one cycle's a hundredfold, and giving fragments that differ only in H their own sizes, in place of one, moved some onsets by over 200 K, in several functionals alike. The model also assumes that H crowds only H, that bare metal atoms crowd only each other, that a co-reactant's own O, N, halogen, Si, B, Al or Zn species crowd only each other (but for O beside a halide or oxide precursor), and that all the rest crowd each other. In DFT's layers those groups do crowd each other. The assumption stands in for a real layer's defects and for reactions on top of it, so the groups' amounts can add up to more than a real face holds. One further run has a single group. Where a layer was calculated in two cells, and its lone fragment binds more strongly in the wider one than in the narrower, that gain is left out, as is any smaller repulsion."}, "checks_against_measurements": ["This model missed our pass mark against published processes (70% of each outcome right, and temperatures within 50 K, better than guessing their median and 75% in order). So did an earlier version, whose cases guided its changes. It ran at its own doses, on flat faces, and is fitted to no case, but wasn't built blind to any. Growth counted, self-limited or not, at any temperature that the paper tried, unless one foreign solid stayed favoured. The figures are rev-vdW-DF2's. Its new cases are too few for a pass. Of 6 processes that grew the metal, it grew it in 3, but all of those are just old cases with one more dose. In 6 that grew an oxide or a nitride, it grew no metal, but nothing else either. For 7 precursors, its temperatures of decomposition were a mean 219 K from the published ones (42% of the absolute temperature; +162 K with its sign), or 120 K (23%; +40 K) if their carbon can become graphite, against 85 K for guessing their median. Many of the published ones are only upper bounds, and one is disputed. On the old cases, which are no test of the changes, it grew the metal in 19 of the 24 that did (RPBE in 4, and rev-vdW-DF2 in 2 if every adsorbate crowds every other), and wrongly in 3 of the 11 that didn't. It was off by 78 K (16%; +58 K) in 18 lowest reported temperatures of growth, against 47 K for guessing, and by 267 K (50%; +255 K) in 8 of decomposition, or 126 K (24%; +37 K) with graphite, against 86 K. Temperatures outside 50 to 650 °C count as those ends, and without graphite 9 of the 15 precursors didn't decompose below 650 °C. Most of the processes that grew the metal burn the ligands of Ru, Rh or Ir, and none confirms the model's growth from a chloride, or of a silicide or an aluminide.", "Against the tabulated enthalpies of 26 whole reactions of 12 precursors (halides, carbonyls and RuO₄), for each molecule of precursor, the mean absolute error was 1.57 eV (47% of the mean size) in rev-vdW-DF2, 1.59 (47%) in r²SCAN+rVV10, 1.94 (57%) in optB88-vdW and 1.76 (52%) in RPBE. Every one was too far uphill in every method, so the methods' spread doesn't show this error. VASP repeated three of them in all but RPBE, and was a further 0.05 to 0.36 eV uphill (2% to 13% of the error). In rev-vdW-DF2, 93 differences between them of over 0.3 eV (5.1 on average) were 15% off, and 95% had the right sign. So rev-vdW-DF2 missed our pass mark (0.5 eV and 15%). For 3 that burn two precursors' ligands, the mean absolute error was 5.53 eV (8.9% of the mean size) in rev-vdW-DF2, 4.46 (7.1%) in r²SCAN+rVV10, 5.67 (9.1%) in optB88-vdW and 4.88 (7.8%) in RPBE. So rev-vdW-DF2 missed our pass mark (the same).", "Against 15 barriers of small molecules on Ru, Rh, Ir and NiAl, derived from measurements (three are those of functionals that match molecular beams, one of them RPBE), the mean absolute error was 0.41 eV (46% of the mean size) in rev-vdW-DF2, 0.50 (55%) in r²SCAN+rVV10, 0.35 (39%) in optB88-vdW and 0.16 (18%) in RPBE. On average rev-vdW-DF2 put the 7 from the gas 0.56 eV (77%) too low, the 5 splittings on the surface 0.29 eV (31%) too low and the 3 recombinations 0.28 eV (22%) too high. In rev-vdW-DF2, 29 differences between them of over 0.2 eV (0.87 on average) were 58% off, and 86% had the right sign. So rev-vdW-DF2 missed our pass mark (0.2 eV and 25%, with differences under 50% off and 85% right in sign). RPBE met it. Trends between faces are barely tested. No measured case had a halogen, a precursor or a large ligand, or was on Mo or a silicide.", "Against 9 binding energies of H, O and small molecules on Ru, Rh and Ir, derived from measurements, the mean absolute error was 0.33 eV (29% of the mean size) in rev-vdW-DF2, 0.49 (43%) in r²SCAN+rVV10, 0.33 (29%) in optB88-vdW and 0.29 (25%) in RPBE. In rev-vdW-DF2, all of them were too strong. RPBE's error is mostly that of NH₃ and two alkanes, which it binds too weakly or not at all. In rev-vdW-DF2, 7 differences between them of over 0.2 eV (0.61 on average) were 25% off, and 100% had the right sign. So rev-vdW-DF2 missed our pass mark (0.2 eV and 25%, with differences under 50% off and 85% right in sign). Trends between faces are barely tested. No measured case had a halogen, a precursor or a large ligand, or was on Mo or a compound."], "this_network": {"fragments": 57, "steps": {"with a saddle": 85, "with no saddle on their lowest proposed path": 1}, "layers": 11}, "how_steps_are_given": "Each functional's list is the reaction energy and the barrier (electronic, in eV), and log10 of the rate constant per second at 200, 300 and 400 °C. All are for the bare face, and count from reactants that lie apart, so crowding changes them. A rate is the constant times each reactant's coverage, and a landing's is for one site at its dose's pressure. The bonds and the prefactor are rev-vdW-DF2's, and the prefactor goes with the electronic barrier at 300 °C. The lists of fastest steps rank only scissions, chosen transfers and desorption, and not additions or most other reverse steps, which may be faster.", "cycle": {"simulation": "rev-vdW-DF2's at 275 °C", "outcome": "self-limited growth", "its last cycle's balance for each Rh atom, to two figures, without traces but with side reactions, which an endless supply of gas can make huge": "Rh(acac)(CO)2(g) + 5.7 H2O(g) → Rh(s) + 2.7 CO2(g) + 4.3 CO(g) + 9.1 H2(g)", "route": "One closed route along that cycle's net flows, for one unit of Rh. Others run beside it, so its net reaction needn't be the balance.", "net": {"reaction": "Rh(acac)(CO)2(g) + 6 H2O(g) → Rh(s) + 3 CO2(g) + 4 CO(g) + 19/2 H2(g)", "electronic energy, and free energy at 200, 300 and 400 °C with each gas at 1 bar, in eV": {"rev-vdW-DF2": [7.23, -0.33, -1.49, -2.68], "r²SCAN+rVV10": [8.28, 0.72, -0.44, -1.62], "optB88-vdW": [6.79, -0.76, -1.93, -3.11], "RPBE": [6.53, -1.03, -2.19, -3.37]}, "agreement": "The functionals agree on the sign at 300 °C, where they differ by up to 1.75 eV, or 116% of its mean size.", "by_other_methods": {"about": "Enthalpy at 298 K, partly from measurement. The gases and the solid's free atoms are in each method, in Gaussians, with rev-vdW-DF2's vibrations. The atoms condense by their elements' measured enthalpies of sublimation (CRC Handbook, 2000), and a compound forms from its elements in rev-vdW-DF2. It has no spin–orbit coupling, whose lowering of a heavy atom would put deposition further downhill. No rate or simulation uses it. Against the tabulated enthalpies of 12 reductions of gaseous halides and oxides by H₂, the mean absolute error was 0.46 eV (20% of the mean size) in ωB97M-V, 0.55 (23%) in ωB97M(2) and 0.35 (15%) in CCSD(T). So ωB97M-V missed our pass mark (0.5 eV and 15%). On the 26 reactions by which the slabs' methods were checked, the mean absolute error was 0.72 eV (21% of the mean size) in ωB97M-V, 0.85 (25%) in ωB97M(2) and 0.32 (9.4%) in CCSD(T). On the 3 that burn ligands, the mean absolute error was 1.68 eV (2.7% of the mean size) in ωB97M-V, 1.68 (2.7%) in ωB97M(2) and 0.32 (2.1%) in CCSD(T) (on the 1 that gave a value). No scored case had Rh or Ir.", "enthalpy_at_25_°C_eV": {"CCSD(T)": 5.0, "ωB97M-V": 4.83, "ωB97M(2)": 5.11}}}, "doses": [{"dose": "Rh(acac)(CO)2", "sum": "Rh(acac)(CO)2(g) → Rh(s) + 4 CO(g) + 7/2 H2(g) + 3 C*", "steps": [{"step": "Rh(acac)(CO)2(g) → Rh(acac)(CO)2*", "rev-vdW-DF2": [-4.12, 0.0, 3.7, 3.7, 3.6], "r²SCAN+rVV10": [-4.77, 0.0, 3.7, 3.7, 3.6], "optB88-vdW": [-4.07, 0.0, 3.7, 3.7, 3.6], "RPBE": [-1.68, 0.0, 3.7, 3.7, 3.6]}, {"step": "Rh(acac)(CO)2* → Rh(CO)2* + acac*", "rev-vdW-DF2": [-0.29, 0.33, 9.1, 9.7, 10.1], "r²SCAN+rVV10": [-0.34, 0.34, 9.0, 9.6, 10.0], "optB88-vdW": [-0.22, 0.36, 8.8, 9.4, 9.9], "RPBE": [-0.38, 0.39, 8.5, 9.2, 9.7], "bonds_at_the_saddle": "Rh–O 2.88 Å", "log10_prefactor": 12.6}, {"step": "acac* → CH3C(O)CHC(CH2)O* + H*", "rev-vdW-DF2": [-0.22, 0.56, 7.7, 8.5, 9.0], "r²SCAN+rVV10": [-0.31, 0.52, 8.1, 8.8, 9.3], "optB88-vdW": [-0.15, 0.68, 6.4, 7.4, 8.2], "RPBE": [0.04, 0.82, 4.9, 6.2, 7.1], "bonds_at_the_saddle": "C–H 1.45 Å", "log10_prefactor": 13.4}, {"step": "CH3C(O)CHC(CH2)O* → CH2C(O)CHC(CH2)O* + H*", "rev-vdW-DF2": [-0.23, 0.53, 8.3, 9.0, 9.6], "r²SCAN+rVV10": [-0.37, 0.48, 8.8, 9.4, 9.9], "optB88-vdW": [-0.19, 0.59, 7.7, 8.5, 9.2], "RPBE": [0.18, 0.84, 5.0, 6.4, 7.3], "bonds_at_the_saddle": "C–H 1.42 Å", "log10_prefactor": 13.7}, {"step": "CH2C(O)CHC(CH2)O* → CH2C(O)CHC(CH)O* + H*", "rev-vdW-DF2": [-0.08, 0.58, 8.1, 9.0, 9.6], "r²SCAN+rVV10": [-0.18, 0.55, 8.4, 9.3, 9.8], "optB88-vdW": [0.03, 0.69, 6.9, 8.0, 8.8], "RPBE": [0.11, 0.78, 6.0, 7.3, 8.1], "bonds_at_the_saddle": "C–H 1.61 Å", "log10_prefactor": 14.1}, {"step": "CH2C(O)CHC(CH)O* → CH2C(O)CHC(C)O* + H*", "rev-vdW-DF2": [-0.25, 0.59, 8.3, 9.2, 9.8], "r²SCAN+rVV10": [-0.29, 0.62, 8.0, 9.0, 9.6], "optB88-vdW": [-0.18, 0.69, 7.2, 8.3, 9.1], "RPBE": [-0.32, 0.57, 8.6, 9.4, 10.0], "bonds_at_the_saddle": "C–H 1.46 Å", "log10_prefactor": 14.4}, {"step": "CH2C(O)CHC(C)O* → CHC(O)CHC(C)O* + H*", "rev-vdW-DF2": [0.17, 0.86, 5.3, 6.6, 7.6], "r²SCAN+rVV10": [0.09, 0.85, 5.4, 6.7, 7.7], "optB88-vdW": [0.29, 0.99, 4.0, 5.6, 6.7], "RPBE": [0.39, 1.09, 2.9, 4.7, 6.0], "bonds_at_the_saddle": "C–H 1.61 Å", "log10_prefactor": 14.2}, {"step": "CHC(O)CHC(C)O* → CC(O)CHC(C)O* + H*", "rev-vdW-DF2": [-0.59, 0.54, 9.0, 9.8, 10.4], "r²SCAN+rVV10": [-0.66, 0.52, 9.1, 9.9, 10.4], "optB88-vdW": [-0.49, 0.62, 8.1, 9.0, 9.7], "RPBE": [-0.63, 0.51, 9.3, 10.0, 10.6], "bonds_at_the_saddle": "C–H 1.53 Å", "log10_prefactor": 14.5}, {"step": "CC(O)CHC(C)O* → CHC(C)O* + CCO*", "rev-vdW-DF2": [0.15, 1.38, 0.2, 2.7, 4.5], "r²SCAN+rVV10": [0.2, 1.6, -2.2, 0.8, 2.8], "optB88-vdW": [0.11, 1.29, 1.1, 3.5, 5.1], "RPBE": [-0.28, 1.0, 4.3, 6.1, 7.3], "bonds_at_the_saddle": "C–C 1.95 Å", "log10_prefactor": 14.8}, {"step": "Rh(CO)2* → Rh(CO)* + CO*", "rev-vdW-DF2": [-0.12, 0.19, 10.4, 10.7, 11.0], "r²SCAN+rVV10": [-0.1, 0.2, 10.3, 10.7, 10.9], "optB88-vdW": [-0.12, 0.18, 10.5, 10.9, 11.1], "RPBE": [-0.19, 0.2, 10.3, 10.7, 11.0], "bonds_at_the_saddle": "Rh–C 2.98 Å", "log10_prefactor": 12.4}, {"step": "CHC(C)O* → CCO* + CH*", "rev-vdW-DF2": [-0.44, 0.91, 4.3, 5.9, 7.1], "r²SCAN+rVV10": [-0.55, 0.96, 3.8, 5.5, 6.7], "optB88-vdW": [-0.31, 1.03, 3.0, 4.9, 6.2], "RPBE": [-0.28, 1.11, 2.2, 4.2, 5.6], "bonds_at_the_saddle": "C–C 1.88 Å", "log10_prefactor": 13.9}, {"step": "Rh(CO)* → Rh* + CO*", "rev-vdW-DF2": [-0.03, 0.23, 10.4, 10.9, 11.2], "r²SCAN+rVV10": [-0.03, 0.24, 10.4, 10.9, 11.2], "optB88-vdW": [-0.07, 0.19, 10.9, 11.3, 11.5], "RPBE": [-0.05, 0.16, 11.2, 11.5, 11.7], "bonds_at_the_saddle": "Rh–C 2.53 Å", "log10_prefactor": 12.9}, {"step": "CCO* → CO* + C*", "times": "2", "rev-vdW-DF2": [-0.96, 0.45, 8.7, 9.5, 10.1], "r²SCAN+rVV10": [-1.08, 0.47, 8.5, 9.4, 10.0], "optB88-vdW": [-0.93, 0.45, 8.7, 9.5, 10.1], "RPBE": [-1.0, 0.44, 8.8, 9.6, 10.2], "bonds_at_the_saddle": "C–C 1.90 Å", "log10_prefactor": 13.5}, {"step": "CO* → CO(g)", "times": "4", "rev-vdW-DF2": [2.17, 2.17, -6.7, -2.8, -0.1], "r²SCAN+rVV10": [2.37, 2.37, -8.8, -4.5, -1.6], "optB88-vdW": [2.11, 2.11, -6.1, -2.3, 0.3], "RPBE": [1.76, 1.76, -2.3, 0.9, 3.0], "log10_prefactor": 16.3}, {"step": "CH* → C* + H*", "rev-vdW-DF2": [-0.16, 0.72, 6.8, 7.9, 8.7], "r²SCAN+rVV10": [-0.24, 0.72, 6.8, 7.9, 8.7], "optB88-vdW": [-0.09, 0.81, 5.8, 7.1, 8.0], "RPBE": [-0.11, 0.77, 6.2, 7.5, 8.3], "bonds_at_the_saddle": "C–H 1.37 Å", "log10_prefactor": 14.2}, {"step": "2 H* → H2*, with no saddle by assumption", "times": "7/2", "note": "Many starts of H2* fell apart as they relaxed on the learned potential PET-MAD, so the simulation lets it split and rejoin with no saddle, beside any path that has one. DFT didn't test that.", "reaction_energy_eV": {"rev-vdW-DF2": 0.54, "r²SCAN+rVV10": 0.6, "optB88-vdW": 0.52, "RPBE": 0.48}}, {"step": "H2* → H2(g)", "times": "7/2", "rev-vdW-DF2": [0.59, 0.59, 8.3, 9.3, 10.0], "r²SCAN+rVV10": [0.75, 0.75, 6.5, 7.8, 8.7], "optB88-vdW": [0.52, 0.52, 9.0, 9.8, 10.4], "RPBE": [0.38, 0.38, 10.5, 11.1, 11.5], "log10_prefactor": 14.4}, {"step": "Rh* → Rh(s)", "reaction_energy_eV": {"rev-vdW-DF2": -0.4, "r²SCAN+rVV10": -0.39, "optB88-vdW": -0.38, "RPBE": -0.34}}]}, {"dose": "H2O", "sum": "6 H2O(g) + 3 C* → 3 CO2(g) + 6 H2(g)", "steps": [{"step": "H2O(g) → H2O*", "times": "6", "rev-vdW-DF2": [-0.65, 0.0, 5.3, 5.2, 5.2], "r²SCAN+rVV10": [-0.8, 0.0, 5.3, 5.2, 5.2], "optB88-vdW": [-0.65, 0.0, 5.3, 5.2, 5.2], "RPBE": [-0.23, 0.0, 5.3, 5.2, 5.2]}, {"step": "CO2* → CO2(g)", "times": "3", "rev-vdW-DF2": [0.69, 0.69, 9.2, 10.5, 11.4], "r²SCAN+rVV10": [1.05, 1.05, 5.5, 7.4, 8.7], "optB88-vdW": [0.61, 0.61, 10.0, 11.2, 11.9], "RPBE": [-0.37, 0.0, 13.0, 13.1, 13.1], "log10_prefactor": 16.6}, {"step": "H2* → H2(g)", "times": "6", "values": "as above"}, {"step": "H2O* + O* → 2 OH*", "times": "6", "rev-vdW-DF2": [-0.6, 0.07, 11.5, 11.4, 11.3], "r²SCAN+rVV10": [-0.72, 0.03, 11.9, 11.8, 11.6], "optB88-vdW": [-0.62, 0.06, 11.6, 11.5, 11.4], "RPBE": [-0.54, 0.27, 9.4, 9.7, 9.9], "bonds_at_the_saddle": "O–H 1.30 Å, H–O 1.16 Å", "log10_prefactor": 12.0}, {"step": "OH* → H* + O*", "times": "12", "rev-vdW-DF2": [0.11, 0.94, 4.9, 6.4, 7.4], "r²SCAN+rVV10": [0.13, 0.99, 4.3, 5.8, 6.9], "optB88-vdW": [0.13, 1.01, 4.1, 5.7, 6.8], "RPBE": [0.14, 1.09, 3.3, 5.0, 6.2], "bonds_at_the_saddle": "O–H 1.46 Å", "log10_prefactor": 14.6}, {"step": "C* + O* → CO*", "times": "3", "rev-vdW-DF2": [-0.45, 1.25, -0.7, 1.6, 3.3], "r²SCAN+rVV10": [-0.34, 1.33, -1.5, 1.0, 2.7], "optB88-vdW": [-0.59, 1.19, 0.0, 2.2, 3.7], "RPBE": [-0.75, 1.32, -1.4, 1.0, 2.8], "bonds_at_the_saddle": "C–O 2.04 Å", "log10_prefactor": 12.7}, {"step": "CO* + O* → CO2*", "times": "3", "rev-vdW-DF2": [0.62, 1.23, -1.0, 1.3, 2.9], "r²SCAN+rVV10": [0.47, 1.14, -0.1, 2.0, 3.5], "optB88-vdW": [0.7, 1.29, -1.7, 0.7, 2.4], "RPBE": [1.05, 1.63, -5.2, -2.2, -0.1], "bonds_at_the_saddle": "C–O 1.89 Å", "log10_prefactor": 12.1}, {"step": "2 H* → H2*, with no saddle by assumption", "times": "6", "values": "as above"}]}]}, "competing_reactions": {"fastest_steps_of_each_reactant_and_ligand": {"Rh(acac)(CO)2*": [{"step": "Rh(acac)(CO)2* → Rh(acac)(CO)* + CO*", "rev-vdW-DF2": [-0.26, 0.12, 11.9, 12.1, 12.2], "r²SCAN+rVV10": [-0.26, 0.13, 11.8, 12.0, 12.2], "optB88-vdW": [-0.25, 0.11, 12.0, 12.2, 12.3], "RPBE": [-0.38, 0.07, 12.3, 12.5, 12.6], "bonds_at_the_saddle": "Rh–C 2.44 Å", "log10_prefactor": 13.1}, {"step": "Rh(acac)(CO)2* → Rh(CO)2* + acac*", "values": "as above"}, {"step": "Rh(acac)(CO)2* → Rh(CH3C(O)CHC(CH2)O)(CO)2* + H*", "rev-vdW-DF2": [-0.28, 0.53, 8.1, 8.8, 9.3], "r²SCAN+rVV10": [-0.4, 0.47, 8.7, 9.3, 9.8], "optB88-vdW": [-0.18, 0.67, 6.5, 7.5, 8.2], "RPBE": [0.03, 0.84, 4.7, 6.0, 7.0], "bonds_at_the_saddle": "C–H 1.47 Å", "log10_prefactor": 13.4}, {"step": "Rh(acac)(CO)2* → Rh(acac)(CO)2(g)", "rev-vdW-DF2": [4.12, 4.12, -25.6, -18.0, -12.7], "r²SCAN+rVV10": [4.77, 4.77, -32.5, -23.7, -17.5], "optB88-vdW": [4.07, 4.07, -25.2, -17.6, -12.3], "RPBE": [1.68, 1.68, 0.3, 3.4, 5.6], "log10_prefactor": 18.2}], "H2O*": [{"step": "H2O* + O* → 2 OH*", "values": "as above"}, {"step": "acac* + H2O* → Hacac* + OH*", "rev-vdW-DF2": [-0.24, 0.26, 9.8, 10.1, 10.3], "r²SCAN+rVV10": [-0.24, 0.31, 9.2, 9.6, 9.9], "optB88-vdW": [-0.21, 0.23, 10.0, 10.3, 10.5], "RPBE": [-0.18, 0.22, 10.2, 10.4, 10.6], "bonds_at_the_saddle": "O–H 1.29 Å, O–H 1.15 Å", "log10_prefactor": 12.3}, {"step": "H2O* → H2O(g)", "rev-vdW-DF2": [0.65, 0.65, 8.3, 9.4, 10.0], "r²SCAN+rVV10": [0.8, 0.8, 6.8, 8.1, 8.9], "optB88-vdW": [0.65, 0.65, 8.3, 9.3, 10.0], "RPBE": [0.23, 0.23, 12.8, 13.0, 13.1], "log10_prefactor": 15.1}], "acac*": [{"step": "acac* + H2O* → Hacac* + OH*", "values": "as above"}, {"step": "acac* → CH3C(O)CHC(CH2)O* + H*", "values": "as above"}], "CO*": [{"step": "CO* → C* + O*", "rev-vdW-DF2": [0.45, 1.7, -5.8, -2.8, -0.6], "r²SCAN+rVV10": [0.34, 1.67, -5.5, -2.5, -0.4], "optB88-vdW": [0.59, 1.78, -6.7, -3.5, -1.2], "RPBE": [0.75, 2.07, -9.8, -6.0, -3.4], "bonds_at_the_saddle": "C–O 2.04 Å", "log10_prefactor": 12.2}, {"step": "CO* → CO(g)", "values": "as above"}]}, "the_precursor_alone": {"about": "One dose and purge of the precursor on the clean face at 400 °C, in rev-vdW-DF2's simulation.", "gases_given_off_less_taken_up_per_nm2": {"CO(g)": 15, "H2(g)": 14, "Rh(acac)(CO)2(g)": -3.9}, "left_on_each_nm2": {"C2*": 4.2, "C*": 3.1}, "one_of_its_routes": "Rh(acac)(CO)2(g) → Rh(s) + 4 CO(g) + 7/2 H2(g) + 3/2 C2*", "steps": [{"step": "Rh(acac)(CO)2(g) → Rh(acac)(CO)2*", "values": "as above"}, {"step": "Rh(acac)(CO)2* → Rh(CO)2* + acac*", "values": "as above"}, {"step": "acac* → CH3C(O)CHC(CH2)O* + H*", "values": "as above"}, {"step": "CH3C(O)CHC(CH2)O* → CH2C(O)CHC(CH2)O* + H*", "values": "as above"}, {"step": "CH2C(O)CHC(CH2)O* → CH2C(O)CHC(CH)O* + H*", "values": "as above"}, {"step": "CH2C(O)CHC(CH)O* → CH2C(O)CHC(C)O* + H*", "values": "as above"}, {"step": "CH2C(O)CHC(C)O* → CHC(O)CHC(C)O* + H*", "values": "as above"}, {"step": "CHC(O)CHC(C)O* → CC(O)CHC(C)O* + H*", "values": "as above"}, {"step": "CC(O)CHC(C)O* → CHC(C)O* + CCO*", "values": "as above"}, {"step": "Rh(CO)2* → Rh(CO)* + CO*", "values": "as above"}, {"step": "CHC(C)O* → CCO* + CH*", "values": "as above"}, {"step": "Rh(CO)* → Rh* + CO*", "values": "as above"}, {"step": "CCO* → CO* + C*", "times": "2", "values": "as above"}, {"step": "CO* → CO(g)", "times": "4", "values": "as above"}, {"step": "CH* → C* + H*", "values": "as above"}, {"step": "2 C* → C2*", "times": "3/2", "rev-vdW-DF2": [0.57, 2.02, -8.1, -4.4, -1.8], "r²SCAN+rVV10": [0.72, 2.25, -10.6, -6.4, -3.5], "optB88-vdW": [0.42, 1.91, -7.0, -3.4, -1.0], "RPBE": [0.5, 1.9, -6.9, -3.4, -0.9], "bonds_at_the_saddle": "C–C 1.93 Å", "log10_prefactor": 13.3}, {"step": "2 H* → H2*, with no saddle by assumption", "times": "7/2", "values": "as above"}, {"step": "H2* → H2(g)", "times": "7/2", "values": "as above"}, {"step": "Rh* → Rh(s)", "values": "as above"}]}, "by_thermodynamics": {"about": "Each reactant's most favourable overall reaction by itself or with the film, whatever its rate, among the calculated solids and this network's gases, by rev-vdW-DF2's free energy at 300 °C.", "Rh(acac)(CO)2": {"reaction": "Rh(acac)(CO)2(g) → Rh(s) + 13/4 C(s) + 2 CO2(g) + 7/4 CH4(g)", "electronic energy, and free energy at 200, 300 and 400 °C with each gas at 1 bar, in eV": {"rev-vdW-DF2": [-2.56, -4.16, -4.47, -4.76], "r²SCAN+rVV10": [-2.56, -4.16, -4.46, -4.75], "optB88-vdW": [-2.48, -4.07, -4.38, -4.67], "RPBE": [-2.2, -3.8, -4.1, -4.4]}, "agreement": "The functionals agree on the sign at 300 °C, where they differ by up to 0.37 eV, or 9% of its mean size."}, "H2O": "none"}, "decomposition_in_the_gas": {"method": "Single points in Gaussian bases in our DFT code, on PBE0-D3(BJ) structures, for the single steps that a search with the learned potential OrbMol-v2 found likeliest. Saddles have transition-state theory's rates, and bonds that break without one a ceiling, from rejoining at every collision. The rates are for 10 Pa of the vapour in 100 Pa of N2, and are forward ones alone, so less is lost where the products rejoin. Surfaces, chains and routes of several steps aren't counted, and can be far faster. Against 5 measured rates of silanes' and aluminium alkyls' eliminations at high pressure, the rates were off by a mean factor of 18.1 in ωB97M-V, 19.8 in PBE0-D3(BJ) and 86.0 in r²SCAN-D4. As free-energy barriers, in ωB97M-V, 8 differences between them of over 0.2 eV (0.68 on average) were 29% off, and 100% had the right sign. So ωB97M-V missed our pass mark (tenfold, with differences under 50% off and 85% right in sign). No transition metal's rate was checked, nor the slowing at low pressure. These rates aren't in the simulation.", "Rh(acac)(CO)2": {"no_result": "It isn't given here."}, "H2O": {"fastest_at_400_°C": "H2O → OH + H", "log10 of a ceiling on the calculated channels' forward rate per second at 200, 300 and 400 °C": {"ωB97M-V": [-45.4, -36.0, -29.4], "PBE0-D3(BJ)": [-44.1, -35.0, -28.5], "r²SCAN-D4": [-44.1, -34.9, -28.5], "ωB97M(2)": [-45.7, -36.3, -29.6], "CCSD(T)": [-45.7, -36.3, -29.6]}}}}, "simulated_growth": {"about": "Simulated every 25 °C. Growth is the metal's atoms a nm² in the last cycle, and counts from 0.15. It's unlimited, as in chemical vapour deposition, if it's over 30 or if a dose of the precursor by itself still deposits over a quarter as much after 200 to 1,900 s of it, on the shared steps, which lack any traps or routes that this cycle's add. That deposit may then still be changing, by tenfold or more. What one reactant deposits otherwise is named at about that share, and etching is a net loss of the metal. Such rates assume an endless supply of gas. Self-limited growth needn't be saturated, since the cycle may clear the residues that stop a reactant by itself. A window is where growth is self-limited, the metal's share of the deposit is within 9 at.% of the film's, the precursor doesn't go on depositing with its residues, and no foreign solid is named. One is named only if it's favoured at the end of every dose (in unlimited growth, of the precursor's), among the elements and the incomplete set of compounds, nearly all binary, that were calculated. The face also has to hold over one atom a nm² of each of its foreign elements, even if only in whole ligands, so a solid may be favoured within a window too. Of several, the one that gains most for each of its atoms is named, though another may be more stable. Where the cycles swing, and no solid passes that test in all of them, one that passes it in over half of them is named. All four functionals put every checked deposition from a halide, a carbonyl or RuO4 too far uphill, by about half of its enthalpy's mean size, so a lack of growth, or etching, may be false even where they agree.", "doubt": "In the model all sites are alike, and each fragment and top has the best place that was found, so on this face every site can act as the step's edge, and the terraces have no paths of their own. As the precursor lands, a ligand already lets go of much of its hold on the metal, so its binding includes that, and its first barriers aren't those of the whole molecule. Whether a search finds such a form is partly chance, and can make similar precursors' binding differ by over 2 eV. The precursor's carbon has no sink in the model's main runs, so any that stays shuts the face, and limits the growth by assumption. A lack of deposition by the precursor alone, or a window's upper end, is therefore no sign that it's stable. In the other limit, if its carbon can also become graphite with no barrier, which may be too easy, the precursor alone first goes on depositing at 125 °C in rev-vdW-DF2. Only bare C atoms and chains become graphite, so any other fragments can jam the face, and delay that by over 100 K. At 125 °C in r²SCAN+rVV10 the cycles don't settle, but swing, and their mean is given. Such swings need the model's uniform layer, and may not be real. Near or below the simulated amounts of C*, DFT's layers rebuild the face or react, so their saturation is unsure, and a real face may go on reacting. Whether rev-vdW-DF2 has a window rests on which adsorbates are assumed to crowd each other.", "rev-vdW-DF2": {"outcomes": {"50 to 75 °C": "no growth of Rh, with solid C favoured", "100 °C": "self-limited growth, with solid C favoured", "125 to 650 °C": "self-limited growth"}, "°C": [100, 150, 200, 250, 300, 350, 400], "Rh in a cycle": [0.94, 3.4, 3.7, 3.7, 3.7, 4.0, 4.3], "Rh from the precursor alone, with no sink for its carbon": [0.0072, 0, 0, 0, 0, 0, 0], "Rh from the precursor alone, if its residues can form solids, and its carbon graphite, with no barrier": [0.021, 5.1, 26, 460, 5600, 45000, 130000], "still_changing_in_the_last_cycle": "50 °C", "earlier_cycles_that_did_grow_where_the_last_doesn't,_if_ten_or_more": {"75 °C": 13}, "C left in broken ligands by its first dose": [9.9, 13, 11, 11, 11, 11, 12], "at_75_°C_where_the_cycles_give_no_growth": {"left_on_each_nm2": {"CHC(C)O*": 5.0, "O*": 3.4, "CO*": 1.2, "C*": 0.071}, "most_limiting_step": "CO* + O* → CO2*, in the dose and purge of H2O. Its barrier on the bare face is 1.23 eV. Made ten times faster both ways, it raises the growth a few cycles later from 0.064 to 0.43, the most of 17 tried that pile up no residue. Over the last 20 of 200 more cycles the mean growth is 0.53 with that haste, and 0.064 without."}}, "r²SCAN+rVV10": {"outcomes": {"50 to 100 °C": "no growth of Rh, with solid C favoured", "125 °C": "self-limited growth, with solid C favoured", "150 to 650 °C": "self-limited growth"}, "°C": [100, 150, 200, 250, 300, 350, 400], "Rh in a cycle": [0, 2.4, 3.9, 3.9, 3.9, 3.9, 4.3], "Rh from the precursor alone, with no sink for its carbon": [0.0054, 0, 0, 0, 0.0071, 0, 0], "Rh from the precursor alone, if its residues can form solids, and its carbon graphite, with no barrier": [0.01, 0.39, 6.6, 37, 480, 4700, 33000], "still_changing_in_the_last_cycle": "50 °C", "where_the_layer_swings_from_cycle_to_cycle_so_that_the_last_ones'_mean_is_given": "125 °C", "C left in broken ligands by its first dose": [12, 12, 13, 11, 11, 11, 12], "at_100_°C_where_the_cycles_give_no_growth": {"left_on_each_nm2": {"CHC(C)O*": 5.8, "O*": 3.5, "H*": 1.5, "OH*": 0.23}, "most_limiting_step": "CHC(C)O* → CCO* + CH*, in the dose and purge of H2O. Its barrier on the bare face is 0.96 eV. Made ten times faster both ways, it raises the growth a few cycles later from 0.0024 to 0.012, the most of 16 tried that pile up no residue. Over the last 20 of 200 more cycles the mean growth is 0.013 with that haste, and 0.0012 without."}}, "optB88-vdW": {"outcomes": {"50 to 75 °C": "no growth of Rh, with solid C favoured", "100 °C": "self-limited growth, with solid C favoured", "125 to 650 °C": "self-limited growth"}, "°C": [100, 150, 200, 250, 300, 350, 400], "Rh in a cycle": [0.43, 4.0, 4.2, 4.2, 4.2, 4.8, 5.4], "Rh from the precursor alone, with no sink for its carbon": [0, 0, 0, 0, 0, 0, 0], "Rh from the precursor alone, if its residues can form solids, and its carbon graphite, with no barrier": [0, 6.0, 7.6, 58, 850, 9100, 89000], "still_changing_in_the_last_cycle": "50 °C", "C left in broken ligands by its first dose": [10, 15, 14, 11, 11, 12, 13], "at_75_°C_where_the_cycles_give_no_growth": {"left_on_each_nm2": {"CHC(C)O*": 5.9, "O*": 5.7}, "most_limiting_step": "CHC(C)O* → CCO* + CH*, in the dose and purge of H2O. Its barrier on the bare face is 1.03 eV. Made ten times faster both ways, it raises the growth a few cycles later from 6.5e-05 to 0.00066, the most of 1 tried that pile up no residue. Over the last 20 of 200 more cycles the mean growth is 0.00082 with that haste, and 5.6e-05 without."}}, "RPBE": {"outcomes": {"50 to 100 °C": "no growth of Rh, with solid C favoured", "125 to 150 °C": "self-limited growth, with solid C favoured", "175 to 650 °C": "self-limited growth"}, "°C": [100, 150, 200, 250, 300, 350, 400], "Rh in a cycle": [0.13, 2.4, 3.3, 4.0, 4.1, 4.2, 4.2], "Rh from the precursor alone, with no sink for its carbon": [0, 0, 0, 0, 0, 0, 0], "Rh from the precursor alone, if its residues can form solids, and its carbon graphite, with no barrier": [0.082, 5.4, 64, 900, 6900, 34000, 100000], "still_changing_in_the_last_cycle": "175 °C", "earlier_cycles_that_did_grow_where_the_last_doesn't,_if_ten_or_more": {"100 °C": 12}, "C left in broken ligands by its first dose": [6.0, 13, 11, 9.6, 9.4, 9.3, 8.9], "at_100_°C_where_the_cycles_give_no_growth": {"left_on_each_nm2": {"C*": 3.3, "CHC(C)O*": 2.1, "O*": 2.1, "CO*": 1.7}, "most_limiting_step": "None was confirmed. Making C* + O* → CO* ten times faster both ways raises the growth a few cycles later from 0.13 to 0.21, the most of 17 tried that pile up no residue, but that gain fades. Over the last 20 of 200 more cycles the mean growth is 0.19 with that haste, and 0.13 without. No other step was followed so long."}}, "rev-vdW-DF2, if every adsorbate crowds every other": {"50 to 525 °C": "no growth of Rh, with solid C favoured", "550 °C": "self-limited growth, with solid C favoured", "575 to 650 °C": "self-limited growth"}}, "one_simulated_cycle": {"about": "Cycle 3 of rev-vdW-DF2's simulation at 275 °C, on each nm². Only the largest amounts are given.", "doses": [{"dose": "Rh(acac)(CO)2", "gases_given_off_less_taken_up": {"CO(g)": 15, "H2(g)": 7.4, "H2O(g)": 5.5, "Rh(acac)(CO)2(g)": -3.7, "CO2(g)": 0.056, "Hacac(g)": 0.0065}, "left_after_its_purge": {"C*": 9.4, "C2*": 0.56}}, {"dose": "H2O", "gases_given_off_less_taken_up": {"H2(g)": 26, "H2O(g)": -26, "CO2(g)": 9.8, "CO(g)": 0.75}, "left_after_its_purge": {"O*": 6.1}}]}, "simulated_window_up_to_400_°C": {"rev-vdW-DF2": "125 to 400 °C", "r²SCAN+rVV10": "150 to 400 °C", "optB88-vdW": "125 to 400 °C", "RPBE": "175 to 400 °C", "agreement": "All have one, and share 175 to 400 °C.", "rev-vdW-DF2, if every adsorbate crowds every other": "none", "what the precursor's own deposition leaves of each window if its carbon can also become graphite with no barrier": {"rev-vdW-DF2": "none", "r²SCAN+rVV10": "150 °C", "optB88-vdW": "125 °C", "RPBE": "none"}, "caveat": "Within rev-vdW-DF2's window, a long dose of the precursor by itself favours solid C. It might go on decomposing on that solid, which the model can't show, so a real window may end far lower.", "solids_within_a_cycle": "At 275 °C rev-vdW-DF2 favours solid C after Rh(acac)(CO)2, by 1.05 eV an atom. The model keeps such atoms on top, for another dose to remove, so a real film may be less pure, or that solid.", "self-limited growth, without the window's other conditions": {"rev-vdW-DF2": "100 to 400 °C", "r²SCAN+rVV10": "125 to 400 °C", "optB88-vdW": "100 to 400 °C", "RPBE": "125 to 400 °C"}}}